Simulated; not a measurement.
{"material": "amorphous La₈₃Zr₁₇ oxide", "nominal_atomic_percent": {"La": 32.11, "O": 61.32, "Zr": 6.58}, "how_its_cells_were_made": "The learned potential PET-MAD-S 1.6 cooled 6 melts of about 100 atoms (starting temperature 3400 to 4200 K) at 75 to 92 K/ps, with its pressure corrected to DFT's, to 45% of their starting temperature, and then to 300 K in a few ps. VASP, in r²SCAN+rVV10 without spin, then relaxed each glass's atoms and volume at 0 K. Springs kept the hot anions from pairing. So fast a quench leaves more disorder than a real glass has, and the composition may really crystallise or unmix.", "cell": "Number 6 of 6. One cell's values scatter about the glass's.", "atoms_in_the_cell": {"La": 32, "O": 60, "Zr": 6}, "structure": {"method": "A learned potential's quench, last relaxed in r²SCAN+rVV10 by our DFT code.", "cubic_cell_side_angstrom": 11.709, "positions_angstrom": {"La": [[7.98, 3.06, 5.08], [2.47, 2.54, 8.38], [3.23, 1.15, 0.29], [0.75, 4.37, 11.01], [4.52, 4.88, 10.68], [5.54, 10.35, 2.43], [4.68, 11.41, 9.02], [6.61, 1.91, 11.52], [0.53, 8.21, 5.03], [6.44, 2.86, 8.07], [8.28, 10.6, 9.91], [8.98, 7.96, 2.82], [9.92, 4.32, 2.61], [8.73, 5.4, 10.72], [2.16, 11.35, 4.31], [10.62, 1.46, 10.76], [0.61, 1.93, 2.33], [4.26, 2.33, 4.97], [2.53, 6.73, 7.95], [0.91, 4.58, 4.96], [1.18, 10.43, 8.28], [5.62, 5.83, 5.13], [0.43, 10.17, 0.66], [6.61, 4.79, 2.01], [10.72, 7.9, 9.43], [6.35, 7.95, 8.13], [0.43, 6.71, 1.65], [8.92, 0.64, 2.31], [11.06, 1.4, 5.9], [3.3, 8.59, 10.93], [9.14, 6.47, 5.89], [6.91, 11.11, 5.78]], "O": [[4.62, 5.91, 2.7], [5.91, 9.52, 10.19], [10.95, 8.72, 1.99], [8.54, 0.61, 11.57], [7.13, 7.46, 6.11], [5.91, 3.6, 4.06], [4.25, 3.28, 7.09], [10.74, 10.15, 10.36], [1.36, 1.84, 4.72], [1.96, 11.52, 1.95], [7.94, 5.6, 3.91], [9.63, 5.89, 8.25], [4.53, 11.02, 4.7], [7.12, 4.6, 6.57], [10.36, 3.64, 9.81], [3.17, 4.31, 4.44], [4.41, 7.23, 6.62], [2.77, 10.8, 10.44], [10.91, 11.6, 7.79], [7.92, 2.78, 1.92], [7.54, 9.1, 1.27], [10.13, 4.26, 5.64], [2.07, 8.32, 1.21], [4.38, 2.05, 9.95], [10.97, 0.32, 1.2], [11.14, 6.29, 11.08], [4.82, 8.42, 1.07], [2.35, 9.03, 6.68], [4.82, 3.65, 0.91], [6.81, 0.63, 9.26], [8.93, 2.54, 7.41], [4.49, 7.04, 9.57], [8.17, 7.86, 10.18], [0.35, 3.21, 7.33], [5.29, 0.24, 0.76], [2.62, 9.06, 4.01], [1.46, 8.21, 9.49], [9.75, 8.73, 4.98], [10.78, 3.13, 0.74], [7.34, 11.06, 3.45], [11.22, 8.75, 7.33], [6.94, 3.87, 10.19], [10.25, 2.12, 3.64], [10.87, 6.37, 3.72], [8.94, 5.95, 1.3], [2.44, 4.74, 9.37], [6.35, 1.57, 6.03], [1.27, 2.02, 10.75], [0.89, 4.28, 2.45], [0.91, 6.33, 6.36], [5.06, 8.26, 4.01], [6.41, 6.14, 11.69], [2.05, 6.5, 3.35], [5.29, 9.86, 7.2], [2.98, 2.41, 2.34], [2.6, 5.41, 0.54], [0.2, 10.74, 5.35], [9.13, 0.07, 5.49], [2.8, 0.33, 7.64], [8.32, 9.84, 7.64]], "Zr": [[6.59, 8.11, 11.58], [3.52, 7.68, 2.68], [10.23, 3.96, 7.79], [3.13, 4.43, 2.33], [9.99, 10.17, 6.49], [4.1, 9.06, 5.68]]}}, "density": {"method": "The volume that VASP's r²SCAN+rVV10 gave after the learned potential's quench.", "known_error": "It was 4% from the measured density (root mean square) in 45 oxide glasses and dense films.", "g_per_cm3": 6.16}, "thermal_conductivity": {"method": "Calculated by the harmonic theory of Allen and Feldman, in r²SCAN+rVV10 without spin, by our plane-wave PAW DFT code. That relaxed the cell's atoms again at its volume, to 0.003 eV/Å, and found its force constants by perturbation theory, at 500 eV and Γ. They were interpolated to 4×4×4 wavevectors, with the long-ranged forces of the Born charges. A mode's diffusivity sums its couplings to the others by the heat flux, and we gave that sum's delta function a Gaussian's standard deviation of 0.84 meV, which is four spacings of the lower half of the modes. The modes have Bose–Einstein statistics, and the structure is frozen at every temperature. Anharmonicity, the long free paths of sound waves, any electrons' heat and a film's interfaces are left out.", "known_error": "It usually reads low, and it failed its check on films. For about 55 bulk oxide glasses at room temperature, it gave a median 0.8 of the measured value, and 0.65 to 1.1 for eight in ten. About a quarter of those were measured as diffusivities, which we multiplied by our own heat capacities. For 19 oxide and nitride films the median was 0.8 too, but that range was 0.5 to 1.6, and it predicted the changes between one laboratory's films no better than assuming none. In–Zn and In–Ga–Zn oxides read 0.45 to 0.75, and no oxide of Hf or Zr could be checked. Other temperatures are nearly unchecked, and the cold values can be much lower still, as Si₃N₄'s was at 100 K.", "cautions": ["Some of these results are doubtful; see the notes after them."], "at_300_k_w_per_m_k": 0.755, "along_x_y_and_z_at_300_k_w_per_m_k": [0.795, 0.723, 0.748], "by_temperature_w_per_m_k": {"100 K": 0.444, "150 K": 0.579, "200 K": 0.665, "250 K": 0.72, "300 K": 0.755, "400 K": 0.796, "500 K": 0.817, "600 K": 0.829}, "notes_on_the_results": {"cautions": ["In this cell, some interpolated modes away from Γ are imaginary, and are left out."]}}, "dielectric_response": {"method": "Perturbation theory in r²SCAN+rVV10 by our DFT code, on a shifted 2×2×2 mesh, with the ions' part from the harmonic modes at Γ. One soft mode can dominate that part in a cell.", "known_error": "These weren't themselves checked against measurements. In 356 oxide cells both constants were a median 2% above those of a method in VASP, whose static constant erred by about 25% against measured oxides. That one was 1.6 to 1.8 times too high for five of nine films with much La or Zr, and only 0.4 to 0.6 of the four highest measured constants, those of Nb₂O₅, SrTa₂O₆, LaLuO₃ and a bismuth borate.", "electronic_dielectric_constant": 4.37, "static_dielectric_constant": 25.7, "mean_born_charges_e": {"La": 4.09, "O": -2.65, "Zr": 4.75}}, "run_times": ["r²SCAN+rVV10 relaxation, perturbation theory with a field and Allen–Feldman sums in our DFT code (98 atoms): 762 s on 16 vCPUs (AMD EPYC)."]}